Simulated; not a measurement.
{"formula": "CaYZn", "space_group": "I4mm", "property": "orbital make-up of the electronic states", "method": {"name": "r²SCAN, with Löwdin's projections of the states", "program": "our DFT code", "known_error": "In our tests on 61 crystals, our DFT code and VASP agreed within 0.05 eV on a centre and 1 point on a share nine times in ten, but another choice of orbitals often changes a share by 10 to 60% of itself, and typically moves a centre by 0.1 eV, or by 0.3 for an early metal's d and 0.7 for a metal's p."}, "notes": ["Our DFT code projects the states on free atoms' orbitals, made orthogonal by Löwdin's method, and our own script averages over energy, so counts and shares are approximate.", "A shell's centre is the mean energy of the middle 80% of its filled states, over all its element's atoms, and its marks are the means around their 10% and 90% points. Its count includes its share of the bonds, so a formally empty shell has one too.", "In our tests against measurement (in arXiv:1505.05245 and arXiv:2007.11150), r²SCAN put the d states of Zn and Cd 1.6 to 3.2 eV too high.", "Energies are from the Fermi level, and states are counted down to −17 eV. A shell may have gaps between its marks, so its centre is a mean and needn't be a level. Weight in a distant band can pull a mark far out, and the centre too.", "Densities of states are of both spins, and are converged to about 5%, except beside narrow peaks and in dips. Those at the Fermi level are averaged over about 0.1 eV, so beside a steep edge they take in its tail.", "The rest of the states lies in shells that aren't named, such as most elements' outer s, or in no orbital, as between the atoms. Most metals' empty p shells aren't projected on, so their neighbours' counts and shares take in part of that weight.", "The empty d shell of Ca is projected on for the shares, and not for the counts.", "The d shells of Ca and Y are wide enough to take in part of the neighbours' states, so their weight in the filled states and at the Fermi level can be too high."], "structure": {"cell": {"a": 3.606, "c": 13.032}, "sites": [["Ca", "2a", 0, 0, 0], ["Y", "2a", 0, 0, 0.2711], ["Zn", "2a", 0, 0, 0.6474]], "relaxed_in": "r²SCAN", "starting_structure": "a calculated one from the Alexandria database"}, "values": {"filled_shells": {"Y 4d": {"electrons_per_atom": 2.5, "centre_eV": -1.22, "lower_mark_eV": -3.8, "upper_mark_eV": -0.2}, "Zn 3d": {"electrons_per_atom": 10.0, "centre_eV": -7.21, "lower_mark_eV": -7.3, "upper_mark_eV": -7.1}}, "states_at_the_fermi_level_per_eV_per_atom": 0.84, "mean_states_per_eV_per_atom_in_ranges_from_the_fermi_level": {"−1.5 to 0 eV": 0.76, "−0.3 to 0 eV": 0.92, "0 to 0.3 eV": 0.98, "0 to 1.5 eV": 0.94}, "shares_at_the_fermi_level_percent": {"Y 4d": 52, "Ca 3d": 19, "Zn 3d": 1, "the rest": 28}, "states_at_the_fermi_level_per_eV_per_atom_of_its_element": {"Ca 3d": 0.48, "Y 4d": 1.32, "Zn 3d": 0.015}}, "ground_state": {"method": "r²SCAN", "program": "our DFT code", "energy_above_hull_meV_per_atom": 75, "magnetic_order": "none"}, "notes_on_the_results": {"notes": ["Within 1.5 eV of the Fermi level the density of states, per eV and atom and averaged over about 0.1 eV, is highest (1.41) at +1.15 eV. It stays above half of that from +0.58 to +1.48 eV. Within 1.5 eV of the Fermi level it is lowest (0.41) at +0.45 eV."]}, "run_times": {"this_property": ["Our DFT code, r²SCAN single point with density of states, 2 runs (3 atoms, 10×10×10 k-mesh, 19×19×19 k-mesh for the density of states): 41 to 52 s each on 4 vCPUs (AMD EPYC).", "Of these, the runs added for the analysis of the shells (methods run: r²SCAN) used 3.5 vCPU-minutes.", "Of these, the runs added for the analysis of the Fermi level (methods run: r²SCAN) used 2.7 vCPU-minutes.", "A calculation may also rest on runs that weren't added for it."]}}